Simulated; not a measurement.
{"formula": "AcBeZrN3", "space_group": "P2_1/m", "property": "Bader charges", "method": {"name": "r²SCAN, with Bader's analysis of the density", "program": "our DFT code", "known_error": "In our tests on over 100 crystals, our DFT code's and VASP's mean charges of an element differed by 0.01 e in the median, and by about 0.3 e at most, in perchlorates, where our DFT code's match a calculation with all the electrons."}, "notes": ["Sites are numbered by element in the order of the structure's list, and are given only where an element's atoms differ by 0.05 e or more.", "A Bader charge is not an oxidation state: in a salt it's usually smaller, and in an alloy it also counts how the atoms share the space.", "Our own script averages the atoms' charges, and gives any maximum of the density on a bond between two like atoms of a non-metal or metalloid to those atoms.", "The values leave out spin–orbit coupling."], "structure": {"cell": {"a": 7.081, "b": 3.336, "c": 7.248, "beta": 106.39}, "sites": [["Be", "2e", 0.1052, 0.25, 0.0749], ["Ac", "2e", 0.7362, 0.25, 0.1997], ["Zr", "2e", 0.6656, 0.25, 0.6659], ["N", "2e", 0.337, 0.25, 0.547], ["N", "2e", 0.3547, 0.25, 0.1304], ["N", "2e", 0.9718, 0.25, 0.8408]], "relaxed_in": "r²SCAN", "starting_structure": "a calculated one from the Alexandria database"}, "values": {"mean_charges_e": {"Be": 1.7, "Ac": 2.03, "Zr": 2.34, "N": -2.03}, "charges_of_unlike_sites_e": {"N1": -1.84, "N2": -2.02, "N3": -2.22}, "mean_basin_volumes_Å3": {"Be": 1.6, "Ac": 21.7, "Zr": 10.9, "N": 16.0}}, "ground_state": {"method": "r²SCAN", "program": "our DFT code", "energy_above_hull_meV_per_atom": 0, "magnetic_order": "none"}, "notes_on_the_results": {"notes": ["The remaining notes are on the crystal's structure and ground state.", "At its size, the gap in r²SCAN is typically 20 to 40% too narrow, by our tests, and can be under half the real one."]}, "run_times": {"this_property": ["Our DFT code, r²SCAN single point with Bader charges (12 atoms, 240 k-points): 44 s on 4 vCPUs (Intel Xeon)."]}}